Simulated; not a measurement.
{"formula": "BaV6O11", "space_group": "P6_3/mmc", "property": "the elastic constants, and the bulk, shear and Young's moduli", "method": {"name": "small strains, starting from the crystal as relaxed in PBE", "program": "our DFT code", "run_in": "PBE", "as_run": ["Our DFT code strained the relaxed crystal, in PBE."], "in_general": "The cell is strained slightly along each independent direction, its atoms are relaxed, and the elastic constants are read from the stresses, in the ground state's own method and magnetic order. The moduli are Hill's means for a dense polycrystal at 0 K. They say how a perfect crystal gives at first, and nothing of when it yields or breaks. Our DFT code, VASP or ABINIT gives the forces and stresses, and our own scripts fit the constants to them. Outside our DFT code they also relax the atoms, and they correct VASP's stress for its cutoff.", "caveats": ["The ground state's runs didn't search the filling of the open d or f shell, so a state of lower energy, perhaps with a gap, may have been missed."]}, "notes": ["Our DFT code strained the relaxed crystal, in PBE."], "caution": "Some of these results are doubtful; see the notes after them.", "values": {"bulk_modulus_in_GPa": 187, "shear_modulus_in_GPa": 91, "Young's_modulus_in_GPa": 234}, "structure": {"cell": {"a": 5.831, "c": 13.313}, "sites": [["Ba", "2c", "1/3", "2/3", 0.25], ["V", "2d", "1/3", "2/3", 0.75], ["V", "4e", 0, 0, 0.1466], ["V", "6g", 0.5, 0, 0], ["O", "4f", "1/3", "2/3", 0.587], ["O", "6h", 0.8489, 0.6978, 0.25], ["O", "12k", 0.1699, 0.3398, 0.0793]], "relaxed_in": "PBE", "starting_structure": "a calculated one from the Materials Project"}, "notes_on_the_results": {"notes": ["Elastic constants in GPa (atoms relaxed under strains of about 2%, x along a and y in the plane of a and b): C₁₁ = 336, C₁₂ = 150, C₁₃ = 117, C₃₃ = 265, C₄₄ = 87.9.", "A polycrystal, by Hill's mean: bulk modulus 187 GPa, shear modulus 90.5 GPa, Young's modulus 234 GPa, Poisson's ratio 0.29.", "A strain moves atoms by up to 0.07 Å, so a constant may depend on the strain's size."]}, "run_times": {"this_calculation": ["Our DFT code, PBE relaxation in a fixed cell for the elastic constants, 5 runs (36 atoms, 720 k-points, spin-polarised): from 3.2 min (5 steps) to 85 min (12 steps) on 16 vCPUs, summing to 3.0 h.", "Our DFT code, PBE single point for the elastic constants (36 atoms, 720 k-points, spin-polarised): 71 s on 16 vCPUs (AMD EPYC).", "Together these used 49 vCPU-hours."]}}